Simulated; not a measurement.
{"formula": "MnB", "space_group": "Pnma", "property": "relaxed structure and ground state", "method": {"name": "BLYP", "program": "dft", "in_general": "The crystal is relaxed with density functional theory in a plane-wave PAW code, using BLYP, a GGA functional, with spin. DFT starts from a learned potential's guess (PET-MAD or PET-OMat) where that lies near the starting structure, and from the starting structure too where the guess goes far. A few collinear magnetic orders are tried wherever a moment survives, and the relaxation keeps the starting symmetry unless such an order lowers it. All this is at 0 K, for perfectly ordered crystals, without zero-point energy, spin–orbit coupling, a Hubbard U or long-range dispersion forces."}, "structure": {"cell": {"a": 5.549, "b": 2.999, "c": 4.157}, "sites": [["Mn", "4c", 0.1749, 0.25, 0.1218], ["B", "4c", 0.0325, 0.25, 0.6114]], "relaxed_in": "BLYP", "starting_structure": "a measured one from the Crystallography Open Database", "before_relaxation": {"space_group": "Pnma", "cell": {"a": 5.563, "b": 2.977, "c": 4.147}, "sites": [["Mn", "4c", 0.1759, 0.25, 0.1208], ["B", "4c", 0.0341, 0.25, 0.6128]]}}, "values": {"volume_Å3_per_atom": 8.65, "density_g_per_cm3": 6.31, "formation_energy_eV_per_atom": -0.359, "band_gap_eV": 0.0, "magnetic_order": "ferromagnetic", "net_spin_moment_μB_per_formula_unit": 1.9, "largest_atomic_spin_moment_μB": 1.88}, "measured": ["Measured at 300 K: a = 5.563 Å, b = 2.977 Å and c = 4.147 Å (Bocarsly et al., Chemistry of Materials, 2019; COD 4003013). The relaxed volume is 0.7% larger. In the measured cell, the relaxed fractional coordinates put every atom within 0.02 Å of its measured place."], "notes_on_the_results": {"notes": ["Relaxed MnB: space group Pnma, 8 atoms in the primitive cell, 8.65 Å³ per atom, 6.31 g/cm³", "Neighbours: Mn has 7 B at 2.18 to 2.26 Å and 10 Mn at 2.65 to 3.00 Å. B has 2 B at 1.80 Å (113° apart) and 7 Mn at 2.18 to 2.26 Å.", "Formation energy: −0.359 eV per atom, from α-Mn (space group I-43m, taken as ferrimagnetic, unlike the real metal) and α-rhombohedral B (space group R-3m).", "Magnetism: ferromagnetic, with a net moment of 1.90 μB per formula unit (μ₀M = 1.283 T). The moments within atomic spheres, whose radii are about 0.4 of each atom's shortest bond and so grow with it, are Mn 1.88, B −0.07 μB.", "This is the lowest state found from 18 collinear starts. On the structure relaxed from parallel spins, rougher runs with fewer k-points give the states these energies in meV per Mn, by the share of Mn–Mn pairs that are opposed: parallel, 0; none at 2.65 Å, half at 2.70 Å and half at 2.97 Å, +75; half at 2.65 Å, half at 2.70 Å and none at 2.97 Å, +94; half at 2.65 Å, half at 2.70 Å and half at 2.97 Å (1.3 to 1.6 μB on Mn), +130; all at 2.65 Å, none at 2.70 Å and all at 2.97 Å (1.5 μB on Mn), +164. With each relaxed and with the full k-points, the best other state lies 65 meV per Mn higher. The list leaves out further states, from +148 up.", "Band gap (BLYP): none, so it is a metal. The density of states at the Fermi level, averaged over about 0.1 eV, is 0.47 per eV per atom. Its spin polarisation is 26%, in favour of the majority spin."]}, "run_times": {"this_calculation": ["BLYP single point, 16 runs: from 4 s (8 atoms, 120 k-points, spin-polarised) to 13 s (8 atoms, 1,274 k-points, spin-polarised) on 4 vCPUs (AMD EPYC), summing to 2.0 min.", "BLYP single point, 10 runs (16 atoms, spin-polarised): from 4 s (288 k-points, light settings) to 9 s (240 k-points, light settings) on 16 vCPUs, summing to 63 s.", "BLYP relaxation, 3 runs (spin-polarised): from 8 s (8 atoms, 540 k-points, 7 steps) to 30 s (16 atoms, 280 k-points, 7 steps) on 16 vCPUs (AMD EPYC), summing to 48 s.", "BLYP single point with band energies (8 atoms, 1,274 k-points, bands at 510 k-points, spin-polarised): 14 s on 16 vCPUs (AMD EPYC).", "Together these used 41 vCPU-minutes."]}}